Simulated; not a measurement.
{"formula": "BiRuS", "space_group": "P2_1/c", "property": "dielectric response", "method": {"name": "r²SCAN perturbation theory, at 0 K", "program": "dft", "known_error": "In our tests of r²SCAN on salts of Pb or Bi, without spin–orbit coupling, the static permittivity was typically 17% from the measured one and up to 68% (12 crystals), and the electronic permittivity was typically 26% too low where it was over 10 (6 crystals)."}, "notes": ["The indices and the reflectance, at normal incidence, hold well below the gap and above the vibrations, and the polarisability is by Clausius and Mossotti's relation. A single permittivity is a mean over directions, and the single index and the reflectance follow from the mean electronic permittivity. The principal indices are listed lowest first, and the birefringence is their spread.", "Tensors have x along a and y in the plane of a and b, and a Born tensor is that of the atom at its site's listed position, with a row for each direction of the field.", "The listed frequencies are harmonic, at Γ and transverse, with each degenerate set given once. Stability away from Γ wasn't calculated.", "The remaining notes are on the crystal's structure and ground state.", "Without spin–orbit coupling, the gap in r²SCAN of a compound of Pb, Bi or Po can be far wider than the real one, as it is in PbTe and Bi₂Te₃."], "caution": "Some of these results are doubtful; see the notes after them.", "values": {"static_permittivity": 36.1, "electronic_permittivity": 25.4, "ionic_permittivity": 10.7, "refractive_index": 5.04, "principal_refractive_indices": [4.809, 5.009, 5.279], "birefringence": 0.47, "reflectance_below_the_gap": 0.447, "electronic_polarisability_Å3_per_formula_unit": 12.6, "static_permittivity_tensor": [[34.9, 0, 0.5], [0, 38.2, 0], [0.5, 0, 35.2]], "electronic_permittivity_tensor": [[24.7, 0, 0.8], [0, 27.9, 0], [0.8, 0, 23.5]], "born_charges_e": [{"site": "Bi", "mean": 3.64, "tensor": [[3.53, -0.02, 0.08], [-0.13, 3.5, 0.15], [-0.35, -0.17, 3.9]]}, {"site": "Ru", "mean": -5.9, "tensor": [[-5.93, 0.73, -0.19], [0.73, -5.56, -0.98], [-0.14, -0.08, -6.21]]}, {"site": "S", "mean": 2.26, "tensor": [[2.4, 0.23, 0.11], [0.45, 2.06, 0.17], [0.49, 0.03, 2.31]]}], "infrared_active_frequencies_cm-1": [96, 102, 119, 152, 166, 173, 174, 186, 190, 294, 299, 311, 315, 369, 379], "permittivity_that_each_adds": [0.15, 0.54, 0.6, 2.58, 1.67, 2.09, 0.02, 0.3, 0.02, 0.01, 1.31, 0.58, 0.18, 0.17, 0.51], "other_optical_frequencies_cm-1": [78, 84, 105, 108, 120, 126, 181, 183, 187, 194, 242, 244, 284, 291, 293, 326, 353, 397], "highest_polar_longitudinal_frequency_cm-1": 392}, "structure": {"cell": {"a": 6.388, "b": 6.267, "c": 6.367, "beta": 111.98}, "sites": [["Bi", "4e", 0.1489, 0.1317, 0.3689], ["Ru", "4e", 0.3056, 0.52, 0.3053], ["S", "4e", 0.3571, 0.6352, 0.6742]], "relaxed_in": "r²SCAN", "starting_structure": "a guess, made by putting other elements into another crystal's structure, and relaxing or resizing it with learned potentials"}, "ground_state": {"method": "r²SCAN", "program": "dft", "energy_above_hull_meV_per_atom": 0, "magnetic_order": "none"}, "notes_on_the_results": {"notes": ["The k-mesh may be coarse for the vibrations. It wasn't refined further, since a small error in their forces would change the static permittivity by under 4%.", "The least direct gap is only 0.64 eV in r²SCAN, whose gaps are usually too narrow, and spin–orbit coupling is left out, so the electronic permittivity and the figures that follow from it may be far off.", "Of the 10.7 that the ions add to the mean permittivity, 2.58 comes from the vibration at 152 cm⁻¹ (kinetic energy 48% Ru and 42% Bi), 2.09 from that at 173 cm⁻¹ (55% Ru and 39% Bi) and 1.67 from that at 166 cm⁻¹ (56% Ru and 37% Bi). The lowest vibration that adds 0.1 or more is at 96 cm⁻¹ (89% Bi), and adds 0.15. The polar vibrations' mean frequency, weighted by what each adds and taken over inverse squares, is 166 cm⁻¹.", "The lowest optical vibration's kinetic energy is 93% Bi, and the highest one's 97% S.", "The structure's symmetry forbids piezoelectricity."]}, "run_times": {"this_property": ["r²SCAN DFPT Γ-point phonons, permittivity and Born charges with their ground state (12 atoms, 180 k-points, 8×8×8 k-mesh for the density and further k-points of its own for the field's response): 3.5 min on 16 vCPUs (AMD EPYC)."]}}